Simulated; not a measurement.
{"film": "amorphous In–Hf–Zn oxide (In:Hf:Zn = 3:1:2)", "defect": "a proton", "series": "Protons in whole cells of amorphous oxides, from film to film", "method": "Plane-wave PAW DFT in our DFT code, at the one k-point (¼, ¼, ¼) and at the film's own fixed lattice. r²SCAN found the structures, with the middle of a smooth cutoff at 330 eV in the searches and then at 540 eV. HSE06, DD-PBE0 and HISS are single points at those structures, at 510 eV. DD-PBE0 has 1/ε∞ = 0.251 of exact exchange, by the film's calculated ε∞, and HISS is a double range-separated hybrid. An even number of electrons was relaxed without spin, and then tested for a lower magnetic state in r²SCAN, but not in the hybrids. \"HSE06, relaxed\" has each structure converged again in HSE06. The search alone was at the k-point (½, ½, ½). A site is named by the metals about its O in the perfect film. The proton was relaxed from three starts on every O, and from more on the lower ones, with no anneal of the film. The hydride was relaxed in holes throughout the cell, and again about the lowest. A minimum or a hop wasn't kept if its atoms that move over 0.5 Å are 20 or more, and form a chain across the cell, and so join their own images. A glass can relax for good when it's disturbed. So at low or limiting minima the defect was undone and the film relaxed, and any gain of over 0.05 eV was added back there, and at each minimum that is nearer to that film than to the first. That test can miss a gain, so a low site may still owe some of its depth to one. It can also find a gain that a form hadn't taken, which puts that form too high. At −1, H was also searched throughout the cell as a hydroxyl beside two electrons that metals trap, mostly by drawing two metals together as the O between them made way, or by making room for a lone pair on any Sn, Sb or Ge. That search was at (¼, ¼, ¼), and passed over any form whose undoing left the glass itself lower. Each such form has its own correction for images. It had no hops, so how fast it arises is unknown. Hops between those minima were then tried in rounds, the likeliest to carry the flow first, by nudged elastic bands or from guessed saddles, and each saddle was converged and relaxed down both sides. It gets the lesser of their gains, and lies no lower than either. A converged elastic band also joins its own ends, at its top, and a low one that failed to was run longer, with twice the images. A band can step over a narrow saddle or a gain, or pass through a minimum or a hop that spans the cell, and so may join its ends too low. The search paired only minima whose O lie within 3.5 Å in the perfect film, and tried at most two hops between two O. But the film can shift two O together, so a last stage also allowed pairs whose O lie further apart, and any hop that was guessed to be low. It tried those that were likely to lower the way across, in up to six rounds. The long-range barrier is the top of the lowest way that was found from a site to its own periodic image, over the cell's lowest site, without the zero-point energy. The diffusivity D is that of one defect in equilibrium on the whole periodic network, as the mean of three axes. The search aims at the lowest way in any direction, so D is often that of one channel, which repeats from cell to cell. Rates are from harmonic transition-state theory with quantum modes and no thermal expansion, times Skodje and Truhlar's tunnelling factor for a parabolic barrier. A prefactor is one saddle's rate divided by exp(−barrier/kT), so it includes the zero-point energy, which the barrier leaves out. Every method's rate has r²SCAN's prefactor, in which any other mode within 15 cm⁻¹ of zero counts as 15. The modes are the whole cell's, at the search's settings. A site's share of the time includes its vibrations' free energy, and a rate from the lowest site counts only for that site's share. Only the sites and saddles that matter most were converged at 540 eV, and have their own hybrids and modes. The rest keep the search's energies, moved as those moved on average, though a hybrid can reorder them by a few tenths of an eV. A step's free energy is never taken as lower than that of either end. Where unconverged minima more than halved D in that way, the weightiest were converged too. A missed hop would make D too low, and a missed deeper site too high. A real film also has rarer and deeper sites than one cell, and other defects that trap, so fewer defects should move more slowly there. A formation energy has the Fermi level at the same method's conduction edge, with the atoms at rest, counts O from ½O₂ and H from ½H₂, and has Kumagai and Oba's correction for a charge's images, as the mean over the cell's converged structures at that charge. The level is the Fermi level at which the lowest forms that were found at the two charges tie, wherever they lie in the cell. It's counted from that edge, so one in the gap is negative. D at the edge is for the Fermi level at the conduction edge, if the proton freely becomes the cell's lowest hydride or, where that was searched, its lowest hydroxyl beside two trapped electrons, which are assumed not to move. It counts H's own three modes in each. A hydride can in fact hop, which may raise it by several decades where the (+1/−1) level is in the gap, while a lower form at −1 would lower it. A metal counts as bonded to O and to H within 2.65 and 2.45 Å for In, 2.75 and 2.45 Å for Hf and 2.5 and 2.25 Å for Zn. A bond to O is broken or made if it passes that by 0.15 Å on both sides.", "film's_making": "The film is modelled by 6 cubic and periodic cells of 145 atoms, with no surface and no hydrogen of their own. They're fully oxidised (In at +3, Hf at +4, Zn at +2), so no cation dopes them, and they have no carriers. A learned potential cooled each from a melt, at 30 K/ps from 1,900 to 700 K, at no pressure. Its cations began mixed at random, and cells so small can't show whether they would separate. 1 more of this film's cells was dropped for beginning to crystallise. r²SCAN relaxed the cells to zero pressure, though a cube keeps a shear stress, mostly of 1 to 2 GPa, and aged them: it put a vacancy (neutral, and +2) or a proton at each O, or a hydride beside each metal atom, relaxed, undid that and relaxed again, and kept forms that were over 0.04 eV lower with no O–O or metal–metal bond. A wider search can still find lower ones. A sputtered or ALD film isn't made so, and its structure may differ.", "known_errors": "The following tests are of the same methods in amorphous In–Ga–Zn oxides, and not in this film. In six cells of different compositions, r²SCAN's search went on with more starts at every O and about 70% more hops, but within its limits on which minima it pairs. That moved the barrier by at most 0.04 eV (3%), and D at 300 °C by at most 0.4 of a decade. An anneal by a learned potential, of 32 ps at up to 900 K, then led to a deeper site in two, by 0.12 and 0.18 eV (9 and 15% of the barrier, and about a decade in D), or in all six, by up to 0.5, if changes that span the cell count. In 14 cells the lowest site and the two weightiest saddles were converged again in a cell eight times as large, in r²SCAN at the lower cutoff and with no new search. The heights of 27 saddles moved by 0.12 eV (root mean square; 9% of the mean barrier), and by up to 0.3, while 1 didn't converge. None of those cells was of lowered density. Some of a site's depth in a hybrid may be a gain of the film's that r²SCAN lacks. The remaining tests were of single hops in such films. At the full cutoff and with opposite finite differences, 12 hops' r²SCAN prefactors moved by 0.08 of a decade (root mean square; 20%), but the harmonic approximation itself wasn't tested. At the same structures, 31 r²SCAN barriers differed in VASP by 0.05 eV (root mean square; 6%). Against the RPA at the same structures, 36 barriers of defects with H were on average 12% lower in r²SCAN, and 7 to 8% in HSE06 and DD-PBE0, while HISS's scattered by 12%. For 24 of bare vacancies, the root mean square difference was 5% in HSE06 and DD-PBE0, 10% in r²SCAN and 14% in HISS.", "lab_check": "Nothing that this method gives for defects in this film has been checked against measurements. Against six measured amorphous oxides with Sn or Mg, HSE06's gaps were on average 31% too narrow, and HISS's and DD-PBE0's 12 and 15% off (root mean squares). What follows is of the same method in oxides of In, Ga and Zn alone. For H⁺ in crystalline In₂O₃, HSE06's diffusivity at 450 °C was 6 times the measured one, within our bar of 30 times, but its activation energy was 44% (0.21 eV) too high, which misses our bar of 25%. In amorphous InGaZnO₄, HSE06's diffusivity (a geometric mean of eight cells) was off from four measured ones by a factor of 12 (from the logarithms' root mean square), within the bar of 30, being about 12 times too low at 100 °C and 19 times too high at 400. Its activation energy was 54% (0.44 eV) over the slope through those four, which misses the bar of 25%, and the other methods' were 46 to 68% over. The search was widened after the first comparison, in which HSE06 had a factor of 14 and 61%. The four are from one study, by way of a later paper's figure, of films rich in H whose ratio we took to be 1:1:1, and don't lie on one line: deuterium's slope up to 200 °C is 0.89 eV, and H's from 300 °C is 1.29. In crystalline ZnO, where we set no bar as measured slopes disagree, HSE06's diffusivity at 300 °C was about 85 times two measured ones, which traps may lower. Models of films' anneals and transistors' drift that were built on like calculations have missed their tests against measurements.", "cell": {"name": "cell 6", "atoms": "In30 Hf10 Zn20 O85", "side_Å": 12.23, "film's_density_g/cm³": 7.16, "defects_per_cm³": "5e+20"}, "search": "387 relaxations and 360 tried hops gave 317 minima and 270 saddles that were kept. Of those, 4 sites and 14 tops were converged at 540 eV and kept, which in r²SCAN at 300 °C have 100% of the defect's time and 71% of the resistance. The main ones are given.", "lowest_sites": [{"site": "O 117 (InHfZn)", "hydrogen": [{"nearest_O_Å": 0.966, "next_O_Å": 2.27, "between_those_O_Å": 2.74, "nearest_O's_metals": "Zn at 2.05 Å (5 O), In at 2.16 Å (6 O), Hf at 2.52 Å (7 O)", "Bader_charge_e": 0.57}], "film's_change": {"furthest_move": "Zn by 0.24 Å", "bonds_made": "1 Zn–O"}, "over_the_lowest_eV": {"r²SCAN": 0.0, "HSE06": 0.0, "DD-PBE0": 0.0, "HISS": 0.0, "HSE06, relaxed": 0.0}, "share_of_the_defect's_time_in_r²SCAN": {"100 °C": "93%", "400 °C": "64%"}}, {"site": "O 117 (InHfZn)", "hydrogen": [{"nearest_O_Å": 0.966, "next_O_Å": 2.37, "between_those_O_Å": 2.8, "nearest_O's_metals": "In at 2.21 Å (6 O), Hf at 2.42 Å (7 O), In at 2.58 Å (6 O)", "Bader_charge_e": 0.56}], "film's_change": {"furthest_move": "O by 0.62 Å", "move_over_0.5_Å": "1 O and 1 Zn", "bonds_broken": "1 Zn–O", "bonds_made": "2 Zn–O"}, "over_the_lowest_eV": {"r²SCAN": 0.14, "HSE06": 0.17, "DD-PBE0": 0.17, "HISS": 0.19, "HSE06, relaxed": 0.0}, "share_of_the_defect's_time_in_r²SCAN": {"100 °C": "6%", "400 °C": "30%"}, "notes": ["Converging it again in HSE06 moved an atom by 0.7 Å, to the same structure as another site, so the two count once in relaxed HSE06."]}], "lowest_way_across_in_r²SCAN": {"steps": 11, "sites": "O 121 (InHfZn2), O 100 (Hf2Zn), O 63 (In2HfZn), O 71 (In2Zn), O 114 (In2Zn2), O 112 (In2Zn2), O 121 (InHfZn2)"}, "limiting_steps": [{"step": "the proton moves to another O, with its O–H bond whole at the top", "top": "a saddle", "sites": ["In2Zn2", "InHfZn2"], "H_moves_Å": 3.05, "film's_change": {"furthest_move": "O by 0.44 Å", "bonds_made": "1 In–O"}, "hydrogen": [{"nearest_O_Å": 0.984, "next_O_Å": 1.87, "between_those_O_Å": 2.63, "nearest_O's_metals": "Zn at 1.96 Å (4 O), In at 2.25 Å (6 O), Hf at 2.59 Å (7 O)", "Bader_charge_e": 0.59}], "atoms_within_3.5_Å_of_the_moving_H_xyz": "H 0.00 0.00 0.00; O 0.76 0.53 0.34; O -0.40 -0.70 -1.68; Zn -1.58 1.50 0.16; Zn 1.89 -1.06 0.55; O -2.18 -0.44 0.51; In 1.05 1.24 -1.78; O -0.68 2.39 -1.40; In -1.67 -2.25 -0.67; Zn 1.25 -1.66 -2.24; O -1.12 -2.89 1.27; O 2.12 -2.51 -0.65; O -1.77 2.07 2.06; Zn -1.91 -0.13 -2.90", "imaginary_wavenumber_cm⁻¹": 179, "over_the_lowest_site_eV": {"r²SCAN": 1.69, "HSE06": 1.7, "DD-PBE0": 1.7, "HISS": 1.78, "HSE06, relaxed": 1.69}, "prefactor_from_r²SCAN's_lowest_site_THz": {"100 °C": 31.0, "200 °C": 28.0, "300 °C": 26.0, "400 °C": 25.0}, "share_of_the_network's_resistance_in_r²SCAN": {"100 °C": "30%", "400 °C": "25%"}, "sets_the_barrier_in": ["r²SCAN", "HSE06", "DD-PBE0", "HSE06, relaxed"]}, {"step": "the proton moves to another O", "top": "a saddle", "sites": ["Hf2Zn2", "In3Hf"], "H_moves_Å": 1.55, "film's_change": {"furthest_move": "Hf by 0.42 Å", "bonds_broken": "1 Hf–O"}, "hydrogen": [{"nearest_O_Å": 1.237, "next_O_Å": 1.26, "between_those_O_Å": 2.47, "nearest_O's_metals": "In at 2.17 Å (5 O), In at 2.20 Å (6 O), In at 2.26 Å (6 O), Hf at 2.63 Å (7 O)", "Bader_charge_e": 0.6}], "atoms_within_3.5_Å_of_the_moving_H_xyz": "H 0.00 0.00 0.00; O 0.30 -0.56 1.06; O -0.59 0.69 -0.88; Hf -1.98 0.65 0.62; In 2.20 -1.18 0.14; O 2.24 0.79 -0.84; O -1.84 -1.81 0.32; O -0.38 1.95 1.75; Zn 0.86 1.77 -1.86; O 1.17 -2.30 -1.49; In -0.30 -2.59 1.56; In 0.93 0.67 2.85; Zn -0.65 3.23 0.24; O -1.22 -1.39 -2.79; In -0.85 -2.96 -1.32; O 2.78 0.28 1.89; Hf -2.07 0.60 -2.63; O -3.28 0.31 -0.89; Zn 2.91 1.84 0.60", "imaginary_wavenumber_cm⁻¹": 1188, "over_the_lowest_site_eV": {"r²SCAN": 1.8, "HSE06": 1.81, "DD-PBE0": 1.82, "HISS": 1.91, "HSE06, relaxed": 1.81}, "prefactor_from_r²SCAN's_lowest_site_THz": {"100 °C": 1100.0, "200 °C": 370.0, "300 °C": 190.0, "400 °C": 120.0}, "share_of_the_network's_resistance_in_r²SCAN": {"100 °C": "29%", "400 °C": "11%"}}, {"step": "the proton moves to another O, with its O–H bond whole at the top", "top": "a saddle", "sites": ["In3Zn", "In2Zn"], "H_moves_Å": 1.06, "film's_change": {"furthest_move": "In by 0.87 Å", "move_over_0.5_Å": "1 In", "bonds_broken": "1 In–O and 1 Hf–O", "bonds_made": "1 In–O"}, "hydrogen": [{"nearest_O_Å": 1.006, "next_O_Å": 1.69, "between_those_O_Å": 2.6, "nearest_O's_metals": "In at 2.11 Å (5 O), Zn at 2.20 Å (4 O), In at 2.25 Å (5 O)", "Bader_charge_e": 0.61}], "atoms_within_3.5_Å_of_the_moving_H_xyz": "H 0.00 0.00 0.00; O -0.97 -0.20 -0.18; O 1.20 0.40 1.13; In -1.14 -0.35 1.92; Zn -1.07 1.51 -1.57; O 0.83 -2.39 0.40; In -1.03 -2.41 -0.61; In 2.49 -1.09 0.24; O 0.77 2.06 -1.88; Zn 1.98 2.20 0.90; O 2.69 -0.83 -1.78; O -2.18 2.59 -0.36", "imaginary_wavenumber_cm⁻¹": 67, "over_the_lowest_site_eV": {"r²SCAN": 1.69, "HSE06": 1.69, "DD-PBE0": 1.7, "HISS": 1.77, "HSE06, relaxed": 1.69}, "prefactor_from_r²SCAN's_lowest_site_THz": {"100 °C": 5.9, "200 °C": 5.6, "300 °C": 5.3, "400 °C": 5.1}, "share_of_the_network's_resistance_in_r²SCAN": {"100 °C": "15%", "400 °C": "9%"}}, {"step": "the proton turns on its O", "top": "a saddle", "sites": ["In3Zn"], "H_moves_Å": 1.92, "film's_change": {"furthest_move": "In by 0.63 Å", "move_over_0.5_Å": "1 In", "bonds_broken": "1 In–O", "bonds_made": "1 In–O"}, "hydrogen": [{"nearest_O_Å": 0.964, "next_O_Å": 2.06, "between_those_O_Å": 2.87, "nearest_O's_metals": "In at 2.07 Å (6 O), In at 2.21 Å (6 O)", "Bader_charge_e": 0.55}], "atoms_within_3.5_Å_of_the_moving_H_xyz": "H 0.00 0.00 0.00; O -0.05 -0.93 0.24; O 1.29 1.60 0.07; O -0.86 -0.09 -2.14; In -0.42 1.93 -1.25; Zn 2.38 -0.03 0.44; In -0.04 -0.88 2.30; In 0.59 -1.89 -1.65; O 2.20 -0.52 -1.60; O -1.84 2.29 0.23; O 2.02 -0.44 2.38", "imaginary_wavenumber_cm⁻¹": 200, "over_the_lowest_site_eV": {"r²SCAN": 1.59, "HSE06": 1.63, "DD-PBE0": 1.64, "HISS": 1.76, "HSE06, relaxed": 1.62}, "prefactor_from_r²SCAN's_lowest_site_THz": {"100 °C": 84.0, "200 °C": 79.0, "300 °C": 77.0, "400 °C": 76.0}, "share_of_the_network's_resistance_in_r²SCAN": {"100 °C": "0%", "400 °C": "0%"}, "sets_the_barrier_in": ["HISS"]}], "long-range_barrier_eV": {"r²SCAN": 1.69, "HSE06": 1.7, "DD-PBE0": 1.7, "HISS": 1.76, "HSE06, relaxed": 1.7}, "its_range_across_methods": {"eV": 0.07, "percent_of_their_mean": 4}, "that_barrier_plus_the_lowest_site's_formation_energy_eV": {"r²SCAN": 0.31, "HSE06": 0.45, "DD-PBE0": 0.77, "HISS": 0.79, "HSE06, relaxed": 0.48}, "level_(+1/−1)_between_the_lowest_forms,_with_H⁻_alone_at_−1,_from_the_conduction_edge_eV": {"r²SCAN": 0.98, "HSE06": 0.81, "DD-PBE0": 0.48, "HISS": 0.44, "HSE06, relaxed": 0.77}, "that_level_with_the_lower_of_H⁻_and_a_hydroxyl_beside_two_trapped_electrons_eV": {"r²SCAN": 0.39, "HSE06": 0.21, "DD-PBE0": -0.11, "HISS": -0.09, "HSE06, relaxed": 0.17}, "methods_agree_on_that_one's_sign": false, "diffusivity": {"100 °C": {"log10_of_D_in_cm²/s": {"r²SCAN": -23.2, "HSE06": -23.4, "DD-PBE0": -23.5, "HISS": -24.3, "HSE06, relaxed": -23.3}, "range_in_decades": 1.1, "log10_of_D_at_the_edge": {"r²SCAN": -23.2, "HSE06": -23.4, "DD-PBE0": -26.7, "HISS": -26.9, "HSE06, relaxed": -23.3}, "proton's_over_deuteron's_in_r²SCAN": 2.0}, "200 °C": {"log10_of_D_in_cm²/s": {"r²SCAN": -18.4, "HSE06": -18.6, "DD-PBE0": -18.7, "HISS": -19.4, "HSE06, relaxed": -18.5}, "range_in_decades": 0.9, "log10_of_D_at_the_edge": {"r²SCAN": -18.4, "HSE06": -18.6, "DD-PBE0": -21.2, "HISS": -21.4, "HSE06, relaxed": -18.5}, "proton's_over_deuteron's_in_r²SCAN": 1.7}, "300 °C": {"log10_of_D_in_cm²/s": {"r²SCAN": -15.4, "HSE06": -15.5, "DD-PBE0": -15.6, "HISS": -16.2, "HSE06, relaxed": -15.4}, "range_in_decades": 0.8, "log10_of_D_at_the_edge": {"r²SCAN": -15.4, "HSE06": -15.5, "HSE06, relaxed": -15.4}, "proton's_over_deuteron's_in_r²SCAN": 1.6}, "400 °C": {"log10_of_D_in_cm²/s": {"r²SCAN": -13.2, "HSE06": -13.4, "DD-PBE0": -13.4, "HISS": -13.9, "HSE06, relaxed": -13.2}, "range_in_decades": 0.7, "log10_of_D_at_the_edge": {"r²SCAN": -13.2, "HSE06": -13.4, "DD-PBE0": -15.1, "HISS": -15.3, "HSE06, relaxed": -13.3}, "proton's_over_deuteron's_in_r²SCAN": 1.5}}, "Arrhenius_fit_of_D": {"activation_energy_eV": {"r²SCAN": 1.65, "HSE06": 1.66, "DD-PBE0": 1.67, "HISS": 1.72, "HSE06, relaxed": 1.67}, "log10_of_D0_in_cm²/s": {"r²SCAN": -0.9, "HSE06": -0.9, "DD-PBE0": -0.9, "HISS": -1.0, "HSE06, relaxed": -0.8}}, "notes": ["The defect was undone at 52 minima of charge +1, and gains of up to 0.78 eV were added back at 5 of all 317. Without that, r²SCAN's barrier in the search would be 1.95 eV and not 1.69."], "run_times": ["rough r²SCAN relaxations of a search, in our DFT code, 58 runs (145 atoms): 37 to 361 s each on 4 vCPUs (AMD EPYC, Intel Xeon).", "rough r²SCAN searches for saddles, from guesses or nudged elastic bands, with their descents, in our DFT code, 359 runs (146 atoms): 77 to 6,187 s each on 4 vCPUs (AMD EPYC, Intel Xeon).", "rough r²SCAN nudged elastic bands with twice the images, and their saddles and descents, in our DFT code (146 atoms): 1,806 s on 8 vCPUs (Intel Xeon).", "r²SCAN relaxation and single point, in our DFT code, 4 runs (146 atoms): 275 to 644 s each on 8 vCPUs (AMD EPYC, Intel Xeon).", "single points in HSE06, DD-PBE0, HISS, with the search for lower states, in our DFT code, 18 runs (146 atoms): 42 to 73 s each on one H100.", "HSE06 relaxation and single point, in our DFT code, 4 runs (146 atoms): 22 to 35 s each on one H100.", "the whole cell's rough r²SCAN force constants, by finite differences, in our DFT code, 18 runs (146 atoms): 112 to 168 s each on one H100.", "r²SCAN saddle search and single point, in our DFT code, 14 runs (146 atoms): 232 to 838 s each on 8 vCPUs (AMD EPYC, Intel Xeon).", "HSE06 saddle search and single point, in our DFT code, 14 runs (146 atoms): 28 to 84 s each on one H100.", "the molecule H₂ in each method, in our DFT code (2 atoms): 128 s on 8 vCPUs (AMD EPYC)."]}